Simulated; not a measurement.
{"formula": "K3GdF6", "space_group": "P2_1/c", "property": "the electronic and static permittivities, Born charges and optical vibrations at Γ", "method": {"name": "the dielectric response, starting from the crystal as relaxed in r²SCAN", "program": "our DFT code", "run_in": "r²SCAN, with HSE06's ε∞", "as_run": ["Our DFT code calculated the vibrations at Γ and the Born charges in r²SCAN, from the forces and the Berry phases with atoms moved, for the relaxed crystal, in its magnetic order. Perturbation theory here doesn't take that functional with spin, so the electronic permittivity is HSE06's, on the same structure. In our tests HSE06's electronic permittivity was 5% below the measured one in MnO, and 7 to 25% below PBEsol+U's in four oxides."], "by_quantity": ["birefringence: HSE06, on the structure from r²SCAN, of the electrons alone, at long wavelengths; in size", "electronic permittivity: HSE06, on the structure from r²SCAN", "refractive index: HSE06, on the structure from r²SCAN, of the electrons alone, at long wavelengths"], "in_general": "Perturbation theory gives the electronic permittivity and, except in most magnets, the Born charges. Where it can't take the ground state's functional, another stands in. Harmonic vibrations give the ions' part. Against measurements, r²SCAN's electronic permittivity was typically 5% off (HSE06's 2%), at worst 31% high or 66% low, and the top frequency 3%. Across 120 crystals, r²SCAN's static permittivity was typically 4% off below 20, and 21% above. Our DFT code gives the electrons' response and force constants. A repeat uses VASP. Our own scripts take slopes where runs give only forces or Berry phases, impose symmetry and sum rules, find the modes, and apply Gonze and Lee's formulas."}, "notes": ["Our DFT code calculated the vibrations at Γ and the Born charges in r²SCAN, from the forces and the Berry phases with atoms moved, for the relaxed crystal, in its magnetic order. Perturbation theory here doesn't take that functional with spin, so the electronic permittivity is HSE06's, on the same structure. In our tests HSE06's electronic permittivity was 5% below the measured one in MnO, and 7 to 25% below PBEsol+U's in four oxides."], "caution": "Some of these results are doubtful; see the notes after them.", "structure": {"cell": {"a": 6.335, "b": 6.612, "c": 10.871, "beta": 124.03}, "sites": [["K", "2a", 0, 0, 0], ["K", "4e", 0.2208, 0.0566, 0.7422], ["Gd", "2d", 0.5, 0, 0.5], ["F", "4e", 0.1645, 0.1798, 0.4474], ["F", "4e", 0.2467, 0.7296, 0.4203], ["F", "4e", 0.3984, 0.0671, 0.2728]], "relaxed_in": "r²SCAN", "starting_structure": "a calculated one from the Materials Project"}, "values": {"electronic_permittivity": "1.92 (in HSE06, on the structure from r²SCAN)", "static_permittivity": null, "refractive_index": "1.384 (in HSE06, on the structure from r²SCAN)", "birefringence": "0.008 (in HSE06, on the structure from r²SCAN)", "lowest_optical_vibration_at_Γ_in_cm⁻¹": "26 (in r²SCAN)", "highest_vibration_at_Γ_without_the_longitudinal_shift_in_cm⁻¹": "459 (in r²SCAN)", "highest_vibration_at_Γ_with_the_longitudinal_shift_in_cm⁻¹": 459}, "notes_on_the_results": {"notes": ["Electronic permittivity ε∞, with the ions held: 1.92 along b, and from 1.90 to 1.93 in the plane of a and c, with a mean of 1.92. Well below the gap and above the vibrations, the mean gives a refractive index of 1.384, and the birefringence is 0.008.", "Born charges in e, as means over directions: K1 +1.19, K2 +1.15, Gd +3.43, F1 −1.16 (principal values −1.70, −0.90 and −0.87), F2 −1.16 (principal values −1.73, −0.90 and −0.84), F3 −1.15 (principal values −1.67, −0.97 and −0.82).", "The static permittivity is too unsure to count as a result. It rests on a polar vibration so soft, at 33 cm⁻¹, that a small error in the forces would change it by more than a fifth. As calculated, the static permittivity would be 8.58 along b, and from 6.46 to 23.6 in the plane of a and c, with a mean of 12.9. The lowest vibration that adds 0.1 or more is at 26 cm⁻¹ (kinetic energy 49% F, 37% Gd and 14% K). The polar vibrations' mean frequency, weighted by what each adds and taken over inverse squares, is only roughly 40 cm⁻¹.", "Optical vibrations at Γ, without the longitudinal shift, run from 26 to 459 cm⁻¹, and number 57. The lowest one's kinetic energy is 49% F, 37% Gd and 14% K, and the highest one's 100% F. With the field that a long polar wave brings, the polar vibrations reach 441 cm⁻¹ at most, so the highest frequency is still the 459 of one that isn't polar.", "For comparison, the crystal was relaxed again and calculated wholly in PBEsol. Its volume there is 0.4% smaller. That gives a mean electronic permittivity of 2.07 and no firm static one, with the lowest vibration at 18 cm⁻¹."], "on_the_method": {"caveats": ["The static permittivity is too unsure to count as a result. It rests on a polar vibration so soft, at 33 cm⁻¹, that a small error in the forces would change it by more than a fifth."]}}, "run_times": {"this_calculation": ["Our DFT code, r²SCAN finite-difference Γ-point phonons with their ground state (20 atoms, 24 k-points, spin-polarised): 18 min on 16 vCPUs (Intel Xeon).", "Our DFT code, r²SCAN single point with Berry-phase polarisation, 31 runs (20 atoms, 48 k-points, spin-polarised): 41 s to 3.1 min each on 16 vCPUs, summing to 51 min.", "Our DFT code, HSE06 single point (20 atoms, 8 k-points, spin-polarised): 27 s on 16 vCPUs (AMD EPYC).", "Our DFT code, HSE06 DFPT permittivity and Born charges with their ground state (20 atoms, 8 k-points, spin-polarised): 4.0 min on 32 vCPUs (AMD EPYC).", "Our DFT code, PBEsol single point (20 atoms, 24 k-points, spin-polarised): 11 s on 4 vCPUs (AMD EPYC).", "Our DFT code, PBEsol single point (20 atoms, 96 k-points, spin-polarised): 10 s on 16 vCPUs (AMD EPYC).", "Our DFT code, PBEsol relaxation (20 atoms, 24 k-points, spin-polarised, 4 steps): 7 s on 16 vCPUs (AMD EPYC).", "Our DFT code, PBEsol single point with band energies, 2 runs (20 atoms, 96 k-points, spin-polarised): 14 s (bands at 39 k-points) and 16 s (bands at 86 k-points) on 16 vCPUs (AMD EPYC).", "Our DFT code, PBEsol DFPT Γ-point phonons, permittivity and Born charges with their ground state (20 atoms, 24 k-points, spin-polarised): 5.1 min on 16 vCPUs (AMD EPYC).", "Together these used 22 vCPU-hours."]}}